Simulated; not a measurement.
{"formula": "Ba2Ni(OH)6", "space_group": "P2_1/c", "property": "electronic permittivity and Born charges", "method": {"name": "HSE06 perturbation theory, with the ions held, on the structure from r²SCAN+U (U = 2.4 eV on Ni), in its magnetic order", "program": "dft", "known_error": "In our tests of HSE06 on 15 magnetic insulators, beside four in which it gave no value or didn't finish, the electronic permittivity was typically 6% from the measured one, and no crystal's mean error was much over 10%, except in two compounds of Eu, whose values were 20 and 51% too high, but no tested crystal was molecular or hydrogen-bonded."}, "notes": ["The indices and the reflectance, at normal incidence, hold well below the gap and above the vibrations, and the polarisability is by Clausius and Mossotti's relation. A single permittivity is a mean over directions, and the single index and the reflectance follow from the mean electronic permittivity. The principal indices are listed lowest first, and the birefringence is their spread.", "Tensors have x along a and y in the plane of a and b, and a Born tensor is that of the atom at its site's listed position, with a row for each direction of the field. An element's sites are numbered in the structure's order.", "The structure's stability wasn't tested in HSE06.", "The remaining notes are on the crystal's structure and ground state.", "In our tests on oxides of divalent Mn or Ni, the gap in r²SCAN with a U was mostly too narrow, by up to 1.8 eV.", "r²SCAN+U can choose the wrong magnetic order, or give one to a crystal that really has none."], "structure": {"cell": {"a": 5.983, "b": 6.26, "c": 10.329, "beta": 125.08}, "sites": [["Ba", "4e", 0.2686, 0.0636, 0.7473], ["Ni", "2a", 0, 0, 0], ["O", "4e", 0.1636, 0.0118, 0.2414], ["O", "4e", 0.2187, 0.7267, 0.0357], ["O", "4e", 0.3415, 0.2056, 0.042], ["H", "4e", 0.2675, 0.1762, 0.4684], ["H", "4e", 0.3194, 0.5801, 0.8075], ["H", "4e", 0.3054, 0.7224, 0.9807]], "relaxed_in": "r²SCAN+U (U = 2.4 eV on Ni)", "starting_structure": "a measured one from the Crystallography Open Database"}, "values": {"electronic_permittivity": 3.01, "refractive_index": 1.73, "principal_refractive_indices": [1.728, 1.736, 1.74], "birefringence": 0.012, "reflectance_below_the_gap": 0.072, "electronic_polarisability_Å3_per_formula_unit": 15.2, "electronic_permittivity_tensor": [[3.03, 0, 0], [0, 2.99, 0], [0, 0, 3.01]], "born_charges_e": [{"site": "Ba", "mean": 2.66, "tensor": [[2.66, -0.09, 0.01], [-0.1, 2.66, -0.11], [0.02, -0.09, 2.66]]}, {"site": "Ni", "mean": 1.97, "tensor": [[1.97, 0.08, -0.05], [-0.02, 1.95, 0.01], [0.08, -0.01, 1.98]]}, {"site": "O1", "mean": -1.58, "tensor": [[-1.59, -0.16, 0.14], [-0.14, -1.5, -0.07], [0.13, -0.01, -1.64]]}, {"site": "O2", "mean": -1.53, "tensor": [[-1.42, -0.02, -0.2], [0.01, -1.64, 0.02], [-0.23, -0.01, -1.53]]}, {"site": "O3", "mean": -1.65, "tensor": [[-1.77, -0.12, 0.09], [-0.09, -1.55, -0.13], [0.05, -0.17, -1.63]]}, {"site": "H1", "mean": 0.38, "tensor": [[0.34, 0, -0.11], [-0.01, 0.35, -0.02], [-0.12, -0.02, 0.45]]}, {"site": "H2", "mean": 0.37, "tensor": [[0.38, 0.05, 0.05], [0.05, 0.39, 0.07], [0.06, 0.08, 0.36]]}, {"site": "H3", "mean": 0.36, "tensor": [[0.42, 0.05, 0.04], [0.05, 0.3, 0.08], [0.06, 0.08, 0.35]]}]}, "ground_state": {"method": "r²SCAN+U", "program": "dft", "energy_above_hull_meV_per_atom": 0, "magnetic_order": "antiferromagnetic"}, "run_times": {"this_property": ["HSE06 single point (30 atoms, 8 k-points, spin-polarised): 21 s on 16 vCPUs (AMD EPYC).", "HSE06 DFPT permittivity and Born charges with their ground state (30 atoms, 8 k-points, further k-points of its own for the field's response, spin-polarised): 5.2 min on 16 vCPUs (AMD EPYC).", "Together these used 89 vCPU-minutes."]}}